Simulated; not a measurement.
{"fragment": "CH2N", "formula": "CH2N", "face": "CoSi(100)", "about": "Part of a network of reactions for the thermal atomic layer deposition of CoSi on itself. The slab was cut from the crystal at rev-vdW-DF2's lattice (a = 4.419 Å), and is 7.5 Å thick, with its lowest 50% of atoms held and Co and Si outermost. In rev-vdW-DF2 it had the lowest surface energy, by only 1 to 3%, of 29 endings of 6 low-index faces that aren't polar, each in its smallest cell, at chemical potentials midway between those of the film's equilibria with its two neighbouring solids. In rev-vdW-DF2's tests of this slab with Cl, CO and an adatom, a finer k-mesh than the energies' moved an energy of adsorption by up to 0.008 eV (0.5%), a wider cell (where the site was the same) by 0.005 eV (0.3%), and more held layers by 0.01 eV (0.7%), where the percentages are of those energies' mean size. The clean slab has no moment in rev-vdW-DF2, but r²SCAN+rVV10 has a magnetic state that is 20 meV an atom lower, which isn't used.", "method": "Plane-wave PAW DFT. rev-vdW-DF2 made the structures and vibrations, from starts that learned potentials proposed, and r²SCAN+rVV10, optB88-vdW and RPBE are single points on those structures. optB88-vdW is close kin to rev-vdW-DF2, so their agreement shows little, and RPBE has no dispersion, so it binds large fragments too weakly. A star marks what is adsorbed. Each fragment is alone in its cell on a clean face, where a film that grows is crowded and rough. Energies are electronic, with no zero-point energy unless they say so. The slab is Co48Si48, with its lowest 48 atoms held, in a cell of 1.17 nm² by 25 Å, with a dipole correction. Its k-mesh is 2×2 shifted for structures and 3×3 for energies, which are extrapolated from a Gaussian smearing of 0.2 eV. Each energy had a search for lower electronic states. rev-vdW-DF2's also tested for a magnet, and the other methods have spin only where it found one. Free molecules and solids were relaxed in rev-vdW-DF2 too, in cells and meshes of their own, and each method has one cutoff for them and the slab. Atoms count as bonded within 1.22 times the sum of their covalent radii plus 0.1 Å, and hollows of different stacking aren't told apart. Wavenumbers are with the slab held still, so by the reduced mass the stretch of a bond to one of its atoms is too low, by up to about half where that atom is much the lighter.", "search": "The learned potential PET-MAD relaxed 40 starts, which were made by docking it at random sites. It then tried 16 changes to the lowest. Another learned potential relaxed 96 more starts. DFT relaxed 5 of the proposed structures.", "known_errors": ["Against 9 binding energies of H, O and small molecules on Ru, Rh and Ir, derived from measurements, the mean absolute error was 0.33 eV (29% of the mean size) in rev-vdW-DF2, 0.49 (43%) in r²SCAN+rVV10, 0.33 (29%) in optB88-vdW and 0.29 (25%) in RPBE. In rev-vdW-DF2, all of them were too strong. RPBE's error is mostly that of NH₃ and two alkanes, which it binds too weakly or not at all. In rev-vdW-DF2, 7 differences between them of over 0.2 eV (0.61 on average) were 25% off, and 100% had the right sign. So rev-vdW-DF2 missed our pass mark (0.2 eV and 25%, with differences under 50% off and 85% right in sign). Trends between faces are barely tested. No measured case had a halogen, a precursor or a large ligand, or was on Mo or a compound.", "A random 75 early fragments were searched again, about three times as hard and from another seed. In rev-vdW-DF2 that found a state over 0.1 eV lower (3% of a mean formation energy) in 6 of them, by at most 0.8 eV. The larger ones among them had had about 50 to 65 starts on PET-MAD, where later ones have 112."], "formation_energy_eV": {"reaction": "CH4(g) + NH3(g) → CH2N* + 2.5 H2(g)", "rev-vdW-DF2": 1.2, "r²SCAN+rVV10": 1.36, "optB88-vdW": 1.13, "RPBE": 1.98, "range": "0.85 eV, 60% of their mean size (0.23 eV without RPBE)", "signs": "agree"}, "in_rev-vdW-DF2": {"bonded": "C to 1 Co; N to 1 Co and 2 Si", "bonds_to_the_slab_Å": {"C1–Co(s)": [2.04], "N4–Si(s)": [1.84, 1.94], "N4–Co(s)": [1.94]}, "own_bonds_Å": {"C1–H2": 1.09, "C1–H3": 1.09, "C1–N4": 1.38}, "bader_charge_e": -1.26, "bader_charges_e": {"C1": 0.29, "H2": 0.04, "H3": 0.05, "N4": -1.64}, "work_function_eV": {"clean": 4.79, "with_it": 4.57}, "d_band_centre_of_the_bonded_atoms_when_clean_eV": -1.05, "largest_move_of_a_slab_atom_Å": 0.35, "wavenumbers_cm-1": "156 261 381 465 508 685 886 1107 1191 1438 2989 3081", "poses_and_their_eV_above_it_on_the_structures_mesh": [["C to 1 Co; N to 1 Co and 2 Si", 0.0], ["N to 1 Co and 1 Si", 0.03], ["N to 1 Co and 1 Si", 0.06], ["C to 1 Co; N to 1 Co and 1 Si", 0.08], ["C to 1 Co; N to 2 Co and 1 Si", 0.22]], "structure_Å": "C1 0.00 0.00 1.96; H2 -0.89 0.33 2.50; H3 0.96 0.13 2.47; N4 -0.14 -1.09 1.13; Co(s) 0.08 0.46 -0.02; Si(s) -1.45 -1.27 -0.30; Si(s) 1.14 -1.87 0.06"}, "run_times": ["a search for a fragment's poses with the learned potential PET-MAD (100 atoms): 250 s on 16 vCPUs (AMD EPYC).", "relaxations with a learned potential, and not DFT (100 atoms): 15 s on one shared H100.", "rev-vdW-DF2 relaxation of a slab, 6 runs (96 to 100 atoms): 26 to 150 s each on 16 vCPUs (AMD EPYC).", "rev-vdW-DF2 single point on a slab, with a search for lower electronic states, 4 runs (96 to 100 atoms): 18 to 722 s each on 16 vCPUs (AMD EPYC).", "r²SCAN+rVV10 single point on a slab, with a search for lower electronic states, 2 runs (96 to 100 atoms): 173 to 221 s each on 16 vCPUs (AMD EPYC).", "optB88-vdW single point on a slab, with a search for lower electronic states, 2 runs (96 to 100 atoms): 42 to 62 s each on 16 vCPUs (AMD EPYC).", "RPBE single point on a slab, with a search for lower electronic states, 2 runs (96 to 100 atoms): 36 to 69 s each on 16 vCPUs (AMD EPYC).", "rev-vdW-DF2 force constants of an adsorbate by finite differences in the DFT code (100 atoms): 648 s on 16 vCPUs (AMD EPYC)."]}